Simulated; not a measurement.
{"formula": "YPtAu2", "space_group": "I-4m2", "property": "Bader charges", "method": {"name": "r²SCAN, with Bader's analysis of the density", "program": "our DFT code", "known_error": "In our tests on over 100 crystals, our DFT code's and VASP's mean charges of an element differed by 0.01 e in the median, and by about 0.3 e at most, in perchlorates, where our DFT code's match a calculation with all the electrons."}, "notes": ["Sites are numbered by element in the order of the structure's list, and are given only where an element's atoms differ by 0.05 e or more.", "A Bader charge is not an oxidation state: in a salt it's usually smaller, and in an alloy it also counts how the atoms share the space.", "Our own script averages the atoms' charges, and gives any maximum of the density on a bond between two like atoms of a non-metal or metalloid to those atoms.", "Electrons between the atoms, as in an electride, count as an atom's unless the density has a maximum there.", "The values leave out spin–orbit coupling."], "structure": {"cell": {"a": 4.158, "c": 8.653}, "sites": [["Y", "2a", 0, 0, 0], ["Pt", "2c", 0, 0.5, 0.25], ["Au", "2b", 0, 0, 0.5], ["Au", "2d", 0, 0.5, 0.75]], "relaxed_in": "r²SCAN", "starting_structure": "a calculated one from the Alexandria database"}, "values": {"mean_charges_e": {"Y": 1.82, "Pt": -0.72, "Au": -0.55}, "charges_of_unlike_sites_e": {"Au1": -0.57, "Au2": -0.52}, "mean_basin_volumes_Å3": {"Y": 13.1, "Pt": 21.0, "Au": 20.4}}, "ground_state": {"method": "r²SCAN", "program": "our DFT code", "energy_above_hull_meV_per_atom": 69, "magnetic_order": "none"}, "run_times": {"this_property": ["Our DFT code, r²SCAN single point with Bader charges (4 atoms, 3,200 k-points): 48 s on 4 vCPUs (Intel Xeon)."]}}